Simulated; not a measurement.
{"formula": "Ta2PdS6", "space_group": "C2/m", "property": "point defect", "of": {"defect": "interstitial Pd"}, "method": {"name": "r²SCAN+rVV10 supercell at one k-point, searched from several starting structures in PBEsol, corrected for its size, and set against HSE06's band edges", "program": "VASP 6.6.1, with our DFT code for the band edges and the permittivity, and pydefect 0.10.1 for the correction", "known_error": "This sort of defect wasn't checked systematically, but donors' levels deeper than 0.1 eV were 0.4 eV from measured ones on average, and anion vacancies' 0.6 eV; formation energies were 0.5 eV off for Schottky and Frenkel pairs, nearly all in halides, and a like calculation of neutral oxygen vacancies was 0.8 eV off; those tests had no host whose gap r²SCAN closes."}, "notes": ["Charges from +4 to 0 were calculated, in a supercell of 54 atoms whose images lie 9.8 Å apart. There, at one mean-value k-point, away from Γ, VASP relaxed nine defect structures with PBEsol, and then, with r²SCAN+rVV10, the best at each charge that the defect held. A relaxation stops, often at its first step in the second functional, once it is predicted to gain under 4 meV more in the first or 8 meV in the second, and that gain is counted. One that runs out of steps may have up to 50 meV left. The size correction (after Kumagai and Oba) uses a static permittivity of 6 to 62 by axis, from our DFT code's perturbation theory with r²SCAN. That functional gives this crystal next to no gap, so the permittivity is a rough one, from a coarse k-mesh that avoids the points of high symmetry, and with the response to a field in HSE06.", "The values leave out spin–orbit coupling."], "caution": "Some of these results are doubtful; see the notes after them.", "values": {"host_band_gap_eV": 0.3, "stable_charges": [2, 1, 0], "further_charges_may_be_stable": true, "transition_levels": [{"charges": "+2/+1", "above_valence_band_eV": 0.23, "below_conduction_band_eV": 0.07, "kind": "shallow donor"}, {"charges": "+1/0", "above_valence_band_eV": 0.29, "below_conduction_band_eV": 0.02, "kind": "shallow donor"}], "formation_energy_with_fermi_level_at_valence_band_top_eV": {"+2": -0.04, "+1": 0.2, "0": 0.48}, "formation_energy_with_fermi_level_in_mid_gap_eV": 0.27, "growth_for_these_energies": {"favours_the_defect": "most", "chemical_potentials_from_elements_at_0_K_eV": {"Pd": -0.41}, "in_equilibrium_with": ["solid Ta₂Pd₃S₈ (structure by analogy)", "solid Pd₉Ta₂₀S₅₀ from the Materials Project"]}, "opposite_growth": {"chemical_potentials_from_elements_at_0_K_eV": {"Pd": -1.13}, "in_equilibrium_with": ["solid TaS₃ from the Materials Project"], "adds_to_formation_energy_eV": 0.72}}, "structure": {"cell": {"a": 11.893, "b": 3.278, "c": 9.992, "beta": 115.71}, "sites": [["Pd", "2a", 0, 0, 0], ["Ta", "4i", 0.3151, 0, 0.7059], ["S", "4i", 0.0128, 0, 0.241], ["S", "4i", 0.2172, 0, 0.1277], ["S", "4i", 0.3397, 0, 0.4592]], "relaxed_in": "r²SCAN+rVV10", "starting_structure": "a measured one from the Crystallography Open Database"}, "ground_state": {"method": "r²SCAN+rVV10", "program": "our DFT code", "energy_above_hull_meV_per_atom": 0, "magnetic_order": "none"}, "notes_on_the_results": {"notes": ["Aligned by the mean electrostatic potential, HSE06's valence-band top lies 0.30 eV below r²SCAN+rVV10's, and its conduction-band bottom 0.09 eV above r²SCAN+rVV10's, whose bands overlap by 0.08 eV with the supercell's settings. Since its bands meet or nearly do, r²SCAN+rVV10's edges needn't be the same states as HSE06's, so whatever rests on them is rough. Unless it is said below, a deep level stays put while those edges move, so its depth changes by that edge's shift.", "The level (+2/+1) is shallow: no deeper state of its electron was found by a search that began in PBEsol, and a hydrogen-like model with a calculated band mass of 0.39 free-electron masses binds it by roughly 0.07 eV. The level (+1/0) is shallow: no deeper state of its electron was found by a search that began in PBEsol, and a hydrogen-like model with a calculated band mass of 0.39 free-electron masses binds it by roughly 0.017 eV.", "At a charge of +2, it has 6 S at 2.39 to 2.68 Å.", "From its element at 0 K, whatever else that would form, it costs 0.41 eV less.", "Where Pd has a partly filled d or f shell, its levels are less sure, since r²SCAN misplaces such a shell. This method can miss carriers that trap themselves on low-spin Co in its oxides, so it may miss one on Pd here, and a shallow level may in truth be deep. No run was made at a negative charge, since the search stops where PBEsol shows no level of the defect's own for more electrons, so such a state isn't ruled out.", "With the Fermi level less than 0.02 eV above the valence-band top its energy is below zero, so it would form until it had pushed the Fermi level back.", "Only its likeliest places were calculated, so a lower one may have been missed. With so narrow a gap in r²SCAN the bands are far from parabolic, so the band mass is rough, and so is a shallow level's depth. Only the nearest neighbours are listed, so longer bonds may be left out.", "The remaining notes are on the crystal's structure and ground state.", "The ground state's bands, in r²SCAN+rVV10, touch or overlap only slightly, and that functional can close a real gap."]}, "run_times": {"this_property": ["Our DFT code, r²SCAN single point (9 atoms, 54 k-points): 6 s on 4 vCPUs (AMD EPYC).", "Our DFT code, r²SCAN single point (9 atoms, 525 k-points): 9 s on 16 vCPUs (AMD EPYC).", "Our DFT code, r²SCAN single point with band energies, 3 runs (9 atoms, 288 k-points): from 7 s (bands at 63 k-points) to 29 s (bands at 1,215 k-points) on 16 vCPUs, summing to 50 s.", "Our DFT code, r²SCAN single point with band energies (9 atoms, 288 k-points, bands at 25 k-points): 15 s on 4 vCPUs (AMD EPYC).", "Our DFT code, HSE06 single point with band energies, 3 runs (9 atoms, 108 k-points): from 2.1 min (bands at 6 k-points) to 2.4 min (bands at 11 k-points) on 16 vCPUs (AMD EPYC), summing to 6.8 min.", "Our DFT code, HSE06 single point (9 atoms, 108 k-points): 93 s on 16 vCPUs (AMD EPYC).", "Our DFT code, r²SCAN single point with band energies (9 atoms, 108 k-points, bands at 4 k-points): 9 s on 4 vCPUs (AMD EPYC).", "Our DFT code, r²SCAN DFPT permittivity and Born charges with their ground state, stopped by an error (9 atoms, 54 k-points): 68 s on 16 vCPUs (AMD EPYC).", "Our DFT code, HSE06 DFPT permittivity and Born charges with their ground state (9 atoms, 54 k-points): 29 min on 16 vCPUs (AMD EPYC).", "Our DFT code, r²SCAN DFPT Γ-point phonons with their ground state (9 atoms, 54 k-points): 3.5 min on 16 vCPUs (AMD EPYC).", "pydefect, finite-size charge corrections, 9 runs: 2 to 3 s each on 4 vCPUs, summing to 21 s.", "Its runs, timed or not, include those on the perfect crystal, and any on an element, but not those behind its hull of competing phases."]}}